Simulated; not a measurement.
{"formula": "Pt13Cu3", "space_group": "Amm2", "property": "Bader charges", "method": {"name": "r²SCAN, with Bader's analysis of the density", "program": "our DFT code", "known_error": "In our tests on over 100 crystals, our DFT code's and VASP's mean charges of an element differed by 0.01 e in the median, and by about 0.3 e at most, in perchlorates, where our DFT code's match a calculation with all the electrons."}, "notes": ["Sites are numbered by element in the order of the structure's list, and are given only where an element's atoms differ by 0.05 e or more.", "A Bader charge is not an oxidation state: in a salt it's usually smaller, and in an alloy it also counts how the atoms share the space.", "Our own script averages the atoms' charges, and gives any maximum of the density on a bond between two like atoms of a non-metal or metalloid to those atoms.", "Electrons between the atoms, as in an electride, count as an atom's unless the density has a maximum there.", "The values leave out spin–orbit coupling."], "values": {"mean_charges_e": {"Pt": -0.11, "Cu": 0.46}, "charges_of_unlike_sites_e": {"Pt1": -0.07, "Pt2": -0.1, "Pt3": -0.08, "Pt4": -0.03, "Pt5": -0.1, "Pt6": -0.17, "Pt7": -0.13}, "mean_basin_volumes_Å3": {"Pt": 15.7, "Cu": 10.2}}, "structure": {"cell": {"a": 7.777, "b": 7.777, "c": 7.766}, "sites": [["Pt", "2a", 0, 0, 0.0001], ["Pt", "2a", 0, 0, 0.4886], ["Pt", "2b", 0.5, 0, 0.0001], ["Pt", "4c", 0.2556, 0, 0.7394], ["Pt", "4d", 0, 0.2502, 0.7432], ["Pt", "4e", 0.5, 0.2445, 0.2473], ["Pt", "8f", 0.2532, 0.2497, 0.4938], ["Cu", "2b", 0.5, 0, 0.4913], ["Cu", "4c", 0.2517, 0, 0.2471]], "relaxed_in": "r²SCAN", "starting_structure": "a calculated one from the Alexandria database"}, "ground_state": {"method": "r²SCAN", "program": "our DFT code", "energy_above_hull_meV_per_atom": 34, "magnetic_order": "none"}, "run_times": {"this_property": ["Our DFT code, r²SCAN single point with Bader charges (16 atoms, 392 k-points): 57 s on 16 vCPUs (Intel Xeon)."]}}